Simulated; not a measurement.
{"conductor": "Cu (fcc)", "boundary": "Σ5 (210)[001] symmetric tilt boundary", "disorientation_deg": 36.9, "guest": "O", "series": ["The resistance that guests add to the Σ5 (210)[001] symmetric tilt boundary of Cu (fcc)", "The resistance that O adds to conductors' grain boundaries"], "method": "Landauer transmission at zero bias between two semi-infinite perfect crystals, from plane-wave PAW DFT in our DFT code, in r²SCAN, PBEsol and LAK (the meta-GGA of Lebeda, Aschebrock and Kümmel), all on one structure. The junction's potential comes from a slab of 62 atoms, with about 15 Å or more of each crystal, k-points that span 38 Å or more, a Gaussian smearing of 0.1 eV and no search for lower electronic states. The program then solved that slab again with Fermi–Dirac occupations at 300 K, on k-points that it chose for an error of 1% in the resistance (512 inequivalent ones in r²SCAN, where the table of runs counts the first run's). Each crystal's potential comes from a bulk run of its own. The plane waves fade out smoothly around 540 eV in r²SCAN, 510 eV in PBEsol and 570 eV in LAK. The conductance per area, G, is averaged over the electrons' energies at 300 K, with the atoms at rest, and is summed over 650 inequivalent k-points in r²SCAN, which the program refined. With G₁ and G₂ the perfect crystals' ballistic conductances, the specific resistance is 1/G − (1/G₁ + 1/G₂)/2, a formula that takes the arriving electrons' directions to be randomised. 1 fΩ m² is 10⁻¹⁵ Ω m². Those sizes and methods are of the cell with 7.0 guests per nm². The clean boundary has the same cutoffs, in its own repeat.", "structure_found_by": "The clean boundary is flat, ordered and at 0 K. 1,082 trials on interatomic potentials, ranked by the learned potential PET-MAD, proposed its forms. r²SCAN relaxed the best in a periodic bicrystal, whose boundaries are about 12 Å apart, and this is the lowest that ended soundly, or the simplest that ties with it. It was then set between two perfect crystals at r²SCAN's lattice, which were held at the offset of that bicrystal's grains, and r²SCAN relaxed the 19 Å between them again, in a slab with about 7 Å or more of each. At 1.17 guests per nm², a learned potential proposed the guest's sites, r²SCAN relaxed 6 of them, and the lowest sound one was taken. Each denser cell starts from that site in a smaller repeat, with no new search, so it needn't be the lowest form at its coverage, and whether it would form wasn't calculated. Every cell was relaxed as a bicrystal with guests at one of its two boundaries, whose grains could part and slide, and then between perfect crystals as the clean one was. The guests are an ordered array, and not a random one. The dilute guest had no moment over 0.1 μB, so no cell has spin.", "tests": "On 15 ordered grain boundaries in 11 conductors, 25 Å of each crystal in the slab changed the resistance by at most 0.5%. Relaxing a region about 10 Å thicker around each of those boundaries changed its resistance by at most 2%. As a second code, SIESTA with TBtrans repeated 200 of our smaller ordered boundaries in PBEsol, on the same structures and by the same formula. Of those, 95 had a guest, and 183 were drawn at random. It gave no result on 2 more. Our DFT code's whole resistance differed from SIESTA's by a median 1.3%, and by at most 20%. In seven null tests, in which the guest was the host's own atom in a shaken supercell, the resistance came within 1.5% of the clean boundary's, and our margin for a real change is twice that. Without the refined run, what the guests add in the main method moved by a median 0.2% of the clean boundary's resistance, and by at most 3%, in 51 cells of 19 cases. A null test at copper's coherent twin was then 3.6% off, so without that run the margin is 7% at a boundary that reflects under a tenth.", "lab_check": "We found no usable measurement of what a known amount of an impurity adds to a boundary's resistance. On elemental metals' clean boundaries this method missed its lab check, as in earlier studies, since real polycrystals resisted up to several times as much.", "the_dilute_site": {"about": "In r²SCAN, PBEsol and RPBE, on r²SCAN's structures, scaled to each method's lattice, at a fixed length and at 0 K. A negative energy favours the boundary over the guest's lowest site in the bulk. In 20 tests, twice the area moved such an energy by about 0.04 eV on average (3 to 6% of the mean size), and by 0.2 eV at most. The lab check above isn't of these energies.", "sort": "an added atom", "distance_from_the_boundary's_plane_A": 0.0, "segregation_energy_eV": {"r²SCAN": -1.14, "PBEsol": -1.17, "RPBE": -0.99}}, "by_coverage": [{"guests_per_nm2": 1.17, "guests'_spacing_along_their_rows_and_between_those_A": [8.8, 9.8], "results": {"r²SCAN": {"specific_resistance_fOhm_m2": 0.269, "conductance_per_fOhm_m2": 0.8825, "perfect_crystal's_ballistic_conductance_per_fOhm_m2": 1.16, "percent_of_channels_reflected": 23.8, "program's_estimate_of_the_k_sum's_error_in_the_conductance_percent": 0.5}, "PBEsol": {"specific_resistance_fOhm_m2": 0.265, "conductance_per_fOhm_m2": 0.8867, "perfect_crystal's_ballistic_conductance_per_fOhm_m2": 1.16, "percent_of_channels_reflected": 23.5, "program's_estimate_of_the_k_sum's_error_in_the_conductance_percent": 0.5}, "LAK": {"specific_resistance_fOhm_m2": 0.274, "conductance_per_fOhm_m2": 0.8773, "perfect_crystal's_ballistic_conductance_per_fOhm_m2": 1.15, "percent_of_channels_reflected": 24.0, "program's_estimate_of_the_k_sum's_error_in_the_conductance_percent": 0.5}}, "clean_boundary's_specific_resistance_fOhm_m2": {"r²SCAN": 0.142, "PBEsol": 0.14, "LAK": 0.146}, "added_resistance_fOhm_m2": {"r²SCAN": 0.127, "PBEsol": 0.126, "LAK": 0.128}, "added_as_percent_of_the_clean": {"r²SCAN": 90, "PBEsol": 90, "LAK": 88}, "agreement": "All 3 methods with a value have it raise the resistance, by 88% to 90%.", "in_r²SCAN": {"guest's_neighbours_within_1.25_times_its_shortest_bonds_A": {"Cu": [1.94, 1.98, 1.98, 2.02, 2.02]}, "widening_over_the_clean_boundary_A": 0.06, "grains'_slide_from_the_start_A": 0.0, "largest_change_in_a_distance_under_3.5_A_from_the_start_A": 0.02, "guest's_Bader_charge_e": -1.11}}, {"guests_per_nm2": 3.5, "guests'_spacing_along_their_rows_and_between_those_A": [4.4, 6.5], "results": {"r²SCAN": {"specific_resistance_fOhm_m2": 0.612, "conductance_per_fOhm_m2": 0.6774, "perfect_crystal's_ballistic_conductance_per_fOhm_m2": 1.16, "percent_of_channels_reflected": 41.4, "program's_estimate_of_the_k_sum's_error_in_the_conductance_percent": 0.4}, "PBEsol": {"specific_resistance_fOhm_m2": 0.59, "conductance_per_fOhm_m2": 0.6884, "perfect_crystal's_ballistic_conductance_per_fOhm_m2": 1.16, "percent_of_channels_reflected": 40.6, "program's_estimate_of_the_k_sum's_error_in_the_conductance_percent": 0.4}, "LAK": {"specific_resistance_fOhm_m2": 0.623, "conductance_per_fOhm_m2": 0.6714, "perfect_crystal's_ballistic_conductance_per_fOhm_m2": 1.15, "percent_of_channels_reflected": 41.8, "program's_estimate_of_the_k_sum's_error_in_the_conductance_percent": 0.4}}, "clean_boundary's_specific_resistance_fOhm_m2": {"r²SCAN": 0.142, "PBEsol": 0.14, "LAK": 0.146}, "added_resistance_fOhm_m2": {"r²SCAN": 0.47, "PBEsol": 0.45, "LAK": 0.477}, "added_as_percent_of_the_clean": {"r²SCAN": 331, "PBEsol": 322, "LAK": 326}, "agreement": "All 3 methods with a value have it raise the resistance, by 322% to 331%.", "in_r²SCAN": {"guest's_neighbours_within_1.25_times_its_shortest_bonds_A": {"Cu": [1.95, 1.96, 1.96, 2.06, 2.06]}, "widening_over_the_clean_boundary_A": 0.17, "grains'_slide_from_the_start_A": 0.0, "largest_change_in_a_distance_under_3.5_A_from_the_start_A": 0.36, "guest's_Bader_charge_e": -1.11}}, {"guests_per_nm2": 7.0, "guests'_spacing_along_their_rows_and_between_those_A": [3.6, 4.0], "results": {"r²SCAN": {"specific_resistance_fOhm_m2": 1.26, "conductance_per_fOhm_m2": 0.4714, "perfect_crystal's_ballistic_conductance_per_fOhm_m2": 1.16, "percent_of_channels_reflected": 59.3, "program's_estimate_of_the_k_sum's_error_in_the_conductance_percent": 0.5}, "PBEsol": {"specific_resistance_fOhm_m2": 1.15, "conductance_per_fOhm_m2": 0.4978, "perfect_crystal's_ballistic_conductance_per_fOhm_m2": 1.16, "percent_of_channels_reflected": 57.1, "program's_estimate_of_the_k_sum's_error_in_the_conductance_percent": 0.5}, "LAK": {"specific_resistance_fOhm_m2": 1.31, "conductance_per_fOhm_m2": 0.4598, "perfect_crystal's_ballistic_conductance_per_fOhm_m2": 1.15, "percent_of_channels_reflected": 60.1, "program's_estimate_of_the_k_sum's_error_in_the_conductance_percent": 0.5}}, "clean_boundary's_specific_resistance_fOhm_m2": {"r²SCAN": 0.142, "PBEsol": 0.14, "LAK": 0.146}, "added_resistance_fOhm_m2": {"r²SCAN": 1.11, "PBEsol": 1.01, "LAK": 1.16}, "added_as_percent_of_the_clean": {"r²SCAN": 785, "PBEsol": 721, "LAK": 796}, "agreement": "All 3 methods with a value have it raise the resistance, by 721% to 796%.", "in_r²SCAN": {"guest's_neighbours_within_1.25_times_its_shortest_bonds_A": {"Cu": [1.94, 1.99, 1.99, 2.12, 2.12]}, "widening_over_the_clean_boundary_A": 0.3, "grains'_slide_from_the_start_A": 0.01, "largest_change_in_a_distance_under_3.5_A_from_the_start_A": 0.22, "guest's_Bader_charge_e": -1.09}}], "the_boundary": {"about": "In r²SCAN, for the clean boundary in the periodic bicrystal. A bond joins atoms within 3.05 Å. An atom is disturbed if its neighbours lie, as a root mean square, over a tenth of the shortest bond from their places in either grain.", "lattice_constants_A": [3.576, 3.576, 3.576], "energy_J_m2": 0.999, "excess_volume_A3_per_A2": 0.35, "repeat's_area_A2": 14.3, "the_boundary's_plane_is": "a mirror", "disturbed_atoms_per_nm2": 35.0, "net_bonds_missing_per_nm2": 21.0, "shortest_distances_A": {"bicrystal": {"Cu–Cu": 2.27}, "bulk": {"Cu–Cu": 2.53}}}, "structure_at_7.0_guests_per_nm2": {"guest's_place_among_the_atoms_between_counted_from_0": 12, "repeat_in_the_plane_A": [[3.5757, 0.0, 0.0], [-1.7878, 3.9977, 0.0]], "lower_crystal": {"fills_the_heights_below_A": 2.963, "vectors_A": [[-3.5757, 0.0, 0.0], [-1.7878, -3.9977, 0.0], [-1.7878, -1.5991, 0.7995]], "atoms_A": [["Cu", 0.891, 0.781, 5.761]]}, "atoms_between_A": [["Cu", 0.892, 1.58, 3.358], ["Cu", 0.89, 3.98, 4.16], ["Cu", -0.896, 2.383, 4.952], ["Cu", 0.889, 0.781, 5.757], ["Cu", 0.892, 3.179, 6.553], ["Cu", 2.674, 1.576, 7.341], ["Cu", -0.897, 3.975, 8.165], ["Cu", 0.88, 2.386, 8.931], ["Cu", 2.681, 0.782, 9.76], ["Cu", -0.887, 3.228, 10.582], ["Cu", 0.865, 1.585, 11.244], ["Cu", 2.62, 0.266, 12.494], ["O", 1.958, 2.68, 12.494], ["Cu", 0.865, 1.584, 13.744], ["Cu", -0.887, 3.228, 14.406], ["Cu", 2.681, 0.782, 15.229], ["Cu", 0.879, 2.386, 16.058], ["Cu", -0.897, 3.975, 16.823], ["Cu", 2.673, 1.576, 17.647], ["Cu", 0.892, 3.179, 18.435], ["Cu", 0.889, 0.781, 19.232], ["Cu", -0.896, 2.384, 20.037], ["Cu", 0.89, 3.98, 20.828], ["Cu", 0.891, 1.58, 21.631]], "upper_crystal": {"fills_the_heights_above_A": 22.026, "vectors_A": [[3.5757, 0.0, 0.0], [1.7878, 3.9977, 0.0], [1.7878, 1.5991, 0.7995]], "atoms_A": [["Cu", 0.891, 3.18, 18.428]]}}, "run_times": ["r²SCAN relaxation between two leads, in our DFT code, 2 runs (41 to 42 atoms): 29 to 76 s each on 16 vCPUs (AMD EPYC).", "r²SCAN relaxation of a bicrystal and its third vector, in our DFT code, 2 runs (180 to 181 atoms): 11 to 19 s each on one H200.", "r²SCAN relaxation between two leads, in our DFT code, 2 runs (83 to 247 atoms): 17 to 48 s each on one H200.", "r²SCAN transmission in our DFT code, 2 runs (123 to 367 atoms): 280 to 6,882 s each on one H200.", "PBEsol transmission in our DFT code, 2 runs (123 to 367 atoms): 234 to 5,543 s each on one H200.", "LAK transmission in our DFT code, 2 runs (123 to 367 atoms): 181 to 6,981 s each on one H200.", "r²SCAN transmission in our DFT code, 2 runs (61 to 62 atoms): 5,780 to 8,574 s each on 32 vCPUs (AMD EPYC).", "PBEsol transmission in our DFT code, 2 runs (61 to 62 atoms): 2,363 to 6,083 s each on 32 vCPUs (AMD EPYC).", "LAK transmission in our DFT code, 2 runs (61 to 62 atoms): 4,638 to 8,254 s each on 32 vCPUs (AMD EPYC).", "r²SCAN relaxation of a bicrystal and its third vector, in our DFT code, 4 runs (30 to 61 atoms): 10 to 104 s each on 16 vCPUs (AMD EPYC)."]}